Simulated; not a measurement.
{"formula": "Cs2ThBr5Cl", "space_group": "I4mm", "property": "effective masses", "method": {"name": "r²SCAN+rVV10 without spin–orbit coupling or phonons, as the bare bands' conductivity masses, averaged over each edge's carriers at 300 K", "program": "The DFT code and BoltzTraP2 26.3.1"}, "notes": ["A carrier's mass is the harmonic mean over directions.", "The distance to the next band is the least at one k-point, among the states within 0.1 eV of the edge.", "A density-of-states mass gives the effective density of states at 300 K, and can lie under the conductivity mass where a band isn't parabolic.", "Values are capped at 50 mₑ. A heavier mass is only rough, and the interpolation's noise can make it far too light.", "In reality an actinide's 5f bands are much changed by spin–orbit coupling and by correlation, which are left out, so the figures for any edge that is made of them are only a rough guide.", "The remaining notes are on the crystal's structure and ground state.", "The gap of a halide in r²SCAN+rVV10 is typically 25 to 35% too narrow, by our tests.", "With spin–orbit coupling a gap in r²SCAN+rVV10 is usually too narrow, so it needn't be nearer the real one than the gap without."], "caution": "Some of these results are doubtful; see the notes after them.", "values": {"electron_mass_mₑ": "over 50", "electron_masses_by_direction_mₑ": {"in the ab plane": "over 50", "along c": "over 50"}, "electron_density_of_states_mass_mₑ": 18, "effective_density_of_conduction_states_at_300_K_per_cm3": 2e+21, "conduction_bottom_at": "Γ", "distance_to_the_next_conduction_band_eV": 0.18, "hole_mass_mₑ": 1.9, "hole_masses_by_direction_mₑ": {"in the ab plane": 1.4, "along c": 7.1}, "hole_density_of_states_mass_mₑ": 3.9, "effective_density_of_valence_states_at_300_K_per_cm3": 1.9e+20, "valence_top_at": "Γ", "distance_to_the_next_valence_band_eV": 0.03}, "structure": {"cell": {"a": 7.837, "c": 10.956}, "sites": [["Cs", "4b", 0, 0.5, 0], ["Th", "2a", 0, 0, 0.2479], ["Br", "2a", 0, 0, 0.5063], ["Br", "8c", 0.2557, 0.2557, 0.2512], ["Cl", "2a", 0, 0, 0.0048]], "relaxed_in": "r²SCAN+rVV10", "starting_structure": "a calculated one from the Alexandria database"}, "ground_state": {"method": "r²SCAN+rVV10", "program": "dft", "energy_above_hull_meV_per_atom": 10, "magnetic_order": "none"}, "notes_on_the_results": {"notes": ["Electrons, whose edge lies at Γ: 87 mₑ in the ab plane and 94 along c, with a harmonic mean of 90. Their density-of-states mass, with all bands and valleys, is 18.3 mₑ. At the edge's own wavevector, the next band lies 0.19 eV higher. Among the states within 0.1 eV of the edge, that vertical distance falls to about 0.18 eV."], "on_the_method": {"known_error": "We have no test on bands as narrow as its electrons', whose masses depend strongly on the functional, and whose real carriers often hop as small polarons."}}, "run_times": {"this_property": ["r²SCAN+rVV10 single point with band energies (9 atoms, 3×3×3 k-mesh, bands at 27 k-points): 19 s on 4 vCPUs (Intel Xeon).", "r²SCAN+rVV10 single point with band energies, 4 runs (9 atoms, 3×3×3 k-mesh): from 14 s to 37 s (both of those: bands at 320 k-points) on 16 vCPUs, summing to 98 s.", "BoltzTraP2, band interpolation and Boltzmann transport (9 atoms, 16 bands, 401 irreducible k-points): 7 s on 4 vCPUs (AMD EPYC).", "Together these used 28 vCPU-minutes."]}}